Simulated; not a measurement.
{"subject": "Segregation of C as an interstitial to the coincidence interface of C54 TiSi2(001) with bcc Ta(110)", "series": ["Guests as interstitials at the coincidence interface of C54 TiSi2(001) with bcc Ta(110), in which the guest changes", "C as an interstitial at the interfaces of TiSi2 (C54), in which the other material or the faces that meet changes"], "method": "Plane-wave PAW r²SCAN, at a cutoff of 390 eV, with no spin–orbit coupling, zero-point energy or entropy. The periodic cell has 168 sites and one guest for every 1.18 nm² of the interface, 8.2 Å from its images. Its size is fixed, and its second interface, whose atoms are held, is 13.0 Å away across the TiSi2. The learned potential PET-MAD proposed forms at the interface from 66 starts. r²SCAN relaxed 6 of those forms, mostly the likeliest to be lowest. The perfect crystal, in a cell of 96 sites, was searched likewise. The potential also started the guest on the host's sites, with that atom pushed into a hole or onto the face, and in further holes. Forms that DFT found lower from those are included. Throughout, the perfect crystal included, the guest is an added atom. It may prefer another sort of site, which isn't compared here. A guest beside a vacancy wasn't tried, and a large one may lie lower there. Nor was it tried on the sites of the Ta or inside that, where it may lie lower. Relaxations ran to 0.015 eV/Å, looser than the program's default, on 3 k-points with a Gaussian smearing of 0.25 eV. Each energy is a single point on 22 k-points, at a smearing of 0.15 eV, with a search for lower electronic states, extrapolated to no smearing. In those the program solves a few k-points and interpolates to the rest, which isn't its default, and the search's trials take a coarser mesh. The other cells' meshes are about as dense. The other methods are such single points on r²SCAN's lowest structures, scaled to their own volume of TiSi2: PBEsol (390 eV, lengths × 0.996) and RPBE (390 eV, lengths × 1.0114). Neighbours are an element's atoms up to 1.25 times as far as its nearest. A segregation energy is a form's energy less that of the guest's lowest form in the perfect crystal, so a negative one means that the interface binds it. Whether the guest would dissolve or precipitate isn't tested.", "known_errors": "In our tests on 6 cases at interfaces, twice the area moved the lowest segregation energy by 0.04 eV on average (8% of the mean size, and at most 0.11 eV), and the change in the work of separation by 0.07 eV on average (8% of the mean size, and at most 0.18 eV). Harder searches on other potentials found a form over 0.05 eV lower, in the bulk or at the interface, in none of 20 random cases, and on the faces in 4 of 20. None of those tests had a compound wire or SiO2. An added guest in a conducting compound has many forms. ", "lab_check": "Too few measurements could be compared to pass or fail our segregation energies at interfaces. Against the only one, a loosely measured enthalpy at Al's interface with Al₂O₃, r²SCAN bound the guest too weakly, by 57% of the measured size.", "clean_interface": {"method": "r²SCAN", "surface_cells_of_wire_and_partner": [6, 15], "angle_between_their_shortest_lattice_vectors_deg": 10.7, "wire_strain_percent": 0, "partner_principal_strains_percent": [1.6, 0.2], "wire_thickness_A": 13.0, "partner_thickness_A": 9.3, "wire_atoms_in_a_full_layer": 18, "wire_atoms_added_at_the_interface": 0, "wires_outer_layers": [{"atoms": 18, "spacing_from_the_partners_first_layer_A": 2.25}], "pairs_across_the_interface": {"Si-Ta": {"shortest_A": 2.52, "within_3.37_A": {"pairs_per_nm2": 28.8, "mean_A": 2.77}}, "Ti-Ta": {"shortest_A": 2.63, "within_3.96_A": {"pairs_per_nm2": 22.9, "mean_A": 3.26}}}, "work_of_separation_J_m2": 3.99, "work_of_adhesion_against_a_perfect_face_J_m2": 3.99, "work_of_parting_one_layer_within_the_wire_J_m2": 2.99, "found_by": "learned potentials' searches over translations and the number of the wire's formula units, with the lowest forms relaxed in r²SCAN. The orientation and termination were chosen, and the interface was kept sharp."}, "in_the_perfect_crystal": [{"form": "interstitial", "r²SCAN": {"nearest_site_of_the_clean_cell_A": 1.63, "guest_to_neighbours_A": {"Si": [1.92, 1.92, 2.01, 2.01], "Ti": [2.51, 2.51, 2.57, 2.58]}, "guest_Voronoi_volume_A3": 8.9, "largest_move_of_the_host_A": 0.31, "guest_Bader_charge_e": -2.71}}, {"form": "interstitial", "r²SCAN": {"nearest_site_of_the_clean_cell_A": 1.44, "guest_to_neighbours_A": {"Si": [1.78, 1.78], "Ti": [1.89, 2.27, 2.27]}, "guest_Voronoi_volume_A3": 9.2, "largest_move_of_the_host_A": 0.36, "guest_Bader_charge_e": -2.46, "above_the_lowest_eV": 0.48}}], "at_the_interface": [{"form": "interstitial, 1.1 Å from the plane, towards the Ta", "such_places_per_nm2": 0.85, "r²SCAN": {"nearest_site_of_the_clean_cell_A": 1.69, "guest_to_neighbours_A": {"Ta": [2.05, 2.08, 2.19, 2.19, 2.21], "Ti": [2.27]}, "guest_Voronoi_volume_A3": 10.1, "largest_move_of_the_host_A": 0.52, "guest_Bader_charge_e": -1.99, "segregation_energy_eV": -3.2}}, {"form": "interstitial, 1.1 Å from the plane, towards the Ta", "such_places_per_nm2": 0.85, "r²SCAN": {"nearest_site_of_the_clean_cell_A": 1.56, "guest_to_neighbours_A": {"Ta": [2.04, 2.11, 2.19, 2.23, 2.27], "Ti": [2.35]}, "guest_Voronoi_volume_A3": 10.5, "largest_move_of_the_host_A": 0.49, "guest_Bader_charge_e": -1.92, "segregation_energy_eV": -2.78}}, {"form": "interstitial, on the plane", "such_places_per_nm2": 0.85, "r²SCAN": {"nearest_site_of_the_clean_cell_A": 1.64, "guest_to_neighbours_A": {"Si": [1.88], "Ti": [2.09, 2.16], "Ta": [2.13, 2.14, 2.22]}, "guest_Voronoi_volume_A3": 9.4, "largest_move_of_the_host_A": 0.35, "guest_Bader_charge_e": -2.28, "segregation_energy_eV": -2.7}}, {"form": "interstitial, 1.1 Å from the plane, towards the Ta", "such_places_per_nm2": 0.85, "r²SCAN": {"nearest_site_of_the_clean_cell_A": 1.61, "guest_to_neighbours_A": {"Ta": [2.03, 2.09, 2.19, 2.22, 2.28], "Ti": [2.32]}, "guest_Voronoi_volume_A3": 10.4, "largest_move_of_the_host_A": 0.45, "guest_Bader_charge_e": -1.92, "segregation_energy_eV": -2.61}}, {"form": "interstitial, on the plane", "such_places_per_nm2": 0.85, "r²SCAN": {"nearest_site_of_the_clean_cell_A": 1.77, "guest_to_neighbours_A": {"Si": [1.84], "Ti": [2.05], "Ta": [2.06, 2.11, 2.2]}, "guest_Voronoi_volume_A3": 10.3, "largest_move_of_the_host_A": 0.43, "guest_Bader_charge_e": -2.15, "segregation_energy_eV": -1.95}}, {"form": "interstitial, 0.3 Å from the plane", "such_places_per_nm2": 0.85, "r²SCAN": {"nearest_site_of_the_clean_cell_A": 1.28, "guest_to_neighbours_A": {"Si": [1.83, 1.97], "Ta": [2.14, 2.3, 2.35], "Ti": [2.41, 2.46]}, "guest_Voronoi_volume_A3": 9.6, "largest_move_of_the_host_A": 0.55, "guest_Bader_charge_e": -2.49, "segregation_energy_eV": -1.91}}], "lowest_form": {"segregation_energy_eV": {"r²SCAN": -3.2, "PBEsol": -3.04, "RPBE": -3.13}, "agreement": "The methods agree on the sign. In r²SCAN, PBEsol and RPBE the interface binds the guest. They span 0.16 eV, or 5% of the largest."}, "cohesion": {"method": "The cell is parted between its two materials by 13 Å of vacuum, with a dipole correction, and relaxed. The change in the work of separation is the guest's energy on the faces less that in its lowest form at the interface (Rice and Wang's measure), so a positive one strengthens it and a negative one embrittles it. This is ideal brittle parting, with no plasticity, and it matters only as far as the guest gathers there. r²SCAN relaxed 7 of the potential's forms on the faces. The two materials stay joined at the cell's second interface.", "lab_check": "This sort missed its lab check, of the sign of a guest's effect on adhesion. With the guest in the lowest form that counted on either face, r²SCAN (in some cases r²SCAN+rVV10) had the right sign in 12 of 13 cases where it lowers a measured adhesion, and in 6 of 11 where it raises one (3 of 11 before we found values on oxides' faces unsound, and stopped counting them). With the guest kept on the wire's face those were 9 of 13 and 9 of 11. Most of the measurements are loose, and a bare face can be far more reactive than a real one.", "doubts": ["Some of these results are doubtful; see the notes after them."], "with_the_guest_on_the_face_of_the_wire": {"form": "added, 0.3 Å beneath the outermost plane of the face of TiSi2, though open to the vacuum, near a site of Si, whose atom it has pushed out", "r²SCAN": {"site_without_the_guest": {"neighbours": "1 Si at a mean 2.33 Å and 4 Ti at a mean 2.63 Å"}, "guest_to_the_pushed_atom_A": 4.29, "guest_off_that_site_A": 0.87, "guest_to_neighbours_A": {"Si": [1.8], "Ti": [1.99, 2.2, 2.27, 2.34]}, "largest_move_of_the_host_but_for_the_pushed_atom_A": 1.01, "guest_Bader_charge_e": -2.25, "change_in_work_function_eV": 0.22, "segregation_energy_eV": -2.38}, "change_in_work_of_separation_eV_per_guest": {"r²SCAN": 0.82, "PBEsol": 1.13, "RPBE": 0.84}, "at_this_coverage": {"r²SCAN": {"J_m2": 0.11, "percent_of_the_clean_work": 2.8}}, "agreement": "The methods agree on the sign. In r²SCAN, PBEsol and RPBE it raises the work of this parting, which isn't the easiest. They span 0.31 eV, or 27% of the largest."}, "with_the_guest_on_the_face_of_the_other_material": {"form": "added, 0.3 Å beyond the outermost plane of the face of Ta", "r²SCAN": {"guest_to_neighbours_A": {"Ta": [2.07, 2.07, 2.21, 2.22, 2.45]}, "largest_move_of_the_host_A": 0.39, "guest_Bader_charge_e": -1.85, "change_in_work_function_eV": -0.03, "segregation_energy_eV": -3.51}, "change_in_work_of_separation_eV_per_guest": {"r²SCAN": -0.3, "PBEsol": -0.16, "RPBE": -0.24}, "at_this_coverage": {"r²SCAN": {"J_m2": -0.04, "percent_of_the_clean_work": -1.0}}, "agreement": "The methods agree on the sign. In r²SCAN, PBEsol and RPBE it lowers the work of separation of the interface. They span 0.14 eV, or 47% of the largest."}, "notes_on_the_results": {"doubts": ["In a form that counts on the faces, the pushed Si atom lies 4.3 Å from the guest. So they're nearly two separate defects, which may gain more by parting further than was allowed.", "The clean TiSi2 parts more easily within itself, so this isn't where the joint would break, and its own atoms may also gain by staying on the other face."]}}, "structure": {"about": "The lowest form at the interface, relaxed in r²SCAN, in Å, from the guest outwards. The interface is normal to z.", "cell": [[7.115, 4.132, 0.0], [-7.2, 12.397, 0.0], [-0.696, -0.147, 22.299]], "atoms": "C 0.00 0.00 0.00; Ta 0.80 1.88 -0.12; Ta -0.82 -1.90 -0.14; Ta -2.06 0.72 -0.13; Ta 2.01 -0.86 0.17; Ta -0.07 0.01 2.21; Ti 0.19 0.09 -2.26; Si 1.27 -2.32 -1.79; Si -2.21 -0.94 -2.25; Si -1.38 2.45 -2.09; Ta -1.51 2.46 2.33; Ta 1.38 -2.52 2.37; Ta -2.88 -0.61 2.28; Ta 2.84 0.59 2.35; Si 2.16 1.84 -2.50; Ti 3.10 -0.55 -2.35; Ta 3.56 1.96 -0.14; Ta 1.33 3.02 2.40; Ta -0.92 4.02 -0.03; Ta -1.47 -3.09 2.34; Ta 0.83 -4.06 0.27; Si -1.77 -3.33 -2.24; Si -0.52 -0.90 -4.47; Ti 0.83 4.02 -2.35; Si 1.84 0.31 -4.46; Ta -3.64 3.20 0.14; Ti -0.35 1.85 -4.50; Si -4.23 1.54 -1.94; Ta -0.79 -1.52 4.60; Ta 2.08 4.46 0.14; Ta 3.56 -3.40 -0.24; Ta 0.64 1.54 4.65; Ta 4.98 -0.50 -0.01; Ta 2.09 -0.93 4.57; Ta -2.20 0.92 4.60; Ta 4.21 -1.97 2.29; Si -2.84 0.27 -4.39; Ti 0.63 -4.70 -2.31; Ta -4.39 1.87 2.38; Si 3.28 -3.21 -2.76; Ti 1.80 -2.34 -4.48; Ti -2.91 -2.41 -4.37; Si -0.52 -3.77 -4.40; Si 2.00 3.24 -4.50; Ta -0.12 5.48 2.32; Si -1.38 5.34 -2.25; Si -2.64 3.19 -4.40; Ti -3.85 4.06 -2.34; Si 5.34 -1.87 -2.21; Ta -0.08 -5.64 2.38; Ta -0.82 3.98 4.63; Ta 0.61 -4.10 4.58; Ta -2.99 4.91 2.34; Ta 2.82 -5.03 2.29; Ta -3.61 -2.08 4.62; Si 4.32 -1.02 -4.51; Si -0.40 4.55 -4.50; Si -0.43 0.36 -6.63; Ta 3.49 -3.50 4.59; Ta -3.71 3.38 4.62; Ta -2.32 6.42 -0.01; Si 3.21 -5.66 -2.16; Ta -2.21 -4.59 4.64; Ta -5.10 0.38 4.69; Ta 2.11 -6.62 -0.03; Ta -0.05 0.01 6.95; Ti -5.00 1.76 -4.50; Ta 0.60 6.96 -0.19; Ti -0.40 -2.36 -6.58; Si 2.00 -0.97 -6.64; Si 2.00 -5.10 -4.43; Ta 6.40 -2.95 0.00; Ti 1.96 1.76 -6.58; Ta 1.33 -2.51 6.55; Si -2.72 -0.98 -6.56; Si 0.73 6.68 -2.68; Ti -2.76 1.75 -6.55; Si -0.37 3.17 -6.63; Ta -1.50 2.53 6.88; Si 4.44 -3.81 -4.67; Ta 2.80 0.45 6.93; Ta -2.82 -0.58 6.93; Ta 5.62 -4.46 2.30; Ti 5.59 -4.45 -2.45; Ta -5.84 4.30 2.32; Si 0.84 -7.38 -2.18; Ta -1.48 -2.97 7.00; Si 1.94 -3.75 -6.62; Si 4.30 0.37 -6.59; Ti -0.38 -6.51 -4.43; Ta 1.39 3.04 7.14; Ti -2.79 5.92 -4.44; Si -5.18 4.53 -4.43; Ta -2.32 6.43 4.59; Si 1.94 4.53 -6.63; Ta 2.04 -6.58 4.64; Ti 4.35 -2.36 -6.68; Si -0.35 -5.09 -6.58; Ta 6.31 -2.96 4.62; Ta 4.13 -2.05 6.99; Ta -4.34 1.81 7.01; Si -2.82 4.50 -6.59; Ta -6.56 2.85 4.67; Si -0.42 7.32 -4.62; Ti 0.79 -0.31 -8.79; Ta -0.14 -5.48 6.93; Ti -0.42 5.91 -6.65; Si -5.11 3.18 -6.58; Ta -0.22 5.57 7.01; Ta -3.06 4.85 6.87; Si -1.55 1.09 -8.76; Ta 2.70 -5.03 6.95; Si -1.62 -1.70 -8.75; Si 0.75 2.40 -8.73; Si -1.07 -1.23 9.05; Si 1.31 0.34 9.16; Si 0.83 -3.01 -8.76; Si 3.20 1.08 -8.71; Ti 2.01 -6.49 -6.59; Ti -1.15 1.48 9.28; Si 3.12 -1.70 -8.80; Si 4.41 -5.16 -6.69; Ti -3.95 -0.30 -8.70; Ti 1.33 -2.51 9.16; Ti -1.59 3.85 -8.76; Si -3.98 2.43 -8.66; Ta 5.47 -4.43 6.92; Si -3.75 0.24 9.18; Ti -1.58 -4.43 -8.74; Si 3.65 -0.96 9.23; Si -1.00 4.13 9.03; Si -0.99 -4.05 9.24; Si 6.71 -3.70 -6.65; Si 1.27 2.97 9.63; Si 0.82 5.24 -8.71; Ti -3.47 -2.41 9.31; Si -3.56 3.25 9.03; Ta -5.95 4.33 7.14; Ti 3.18 -4.41 -8.77; Si 0.78 -5.79 -8.70; Si 3.73 -3.79 9.04; Si 1.35 -5.35 9.17; Si 5.60 -3.03 -8.80; Si -3.95 5.26 -8.70; Si 0.81 1.09 -10.91; Ti -1.58 -0.32 -10.95; Si -1.64 6.60 -8.81; Si 0.77 -1.70 -10.99; Ti -5.83 1.62 9.39; Si -1.65 2.42 -10.92; Ti 3.17 -0.28 -10.90; Si -1.49 -3.06 -10.90; Ti -6.34 3.84 -8.70; Ti 0.71 3.85 -10.78; Si 3.19 2.43 -10.78; Ti -3.40 5.91 9.28; Ti -0.99 -6.74 9.31; Si -3.92 1.10 -10.81; Si -0.79 7.15 9.17; Ti 0.86 -4.44 -10.89; Si 3.26 -3.02 -10.99; Ti -3.88 3.82 -10.76; Si -5.80 4.42 9.63; Si -1.52 5.25 -10.93; Si 5.52 -1.66 -10.92; Si 0.75 6.58 -10.83; Si 3.21 -5.81 -10.91; Si 0.85 -7.15 -10.77; Ti 5.61 -4.40 -10.98"}, "run_times": ["relaxations with the learned potential PET-MAD, which propose the guest's sites, 4 runs (96 to 168 atoms): 152 to 386 s each on 16 vCPUs (AMD EPYC).", "r²SCAN relaxation, 29 runs (96 to 169 atoms): 55 to 8,148 s each on 8 vCPUs (AMD EPYC, Intel Xeon).", "r²SCAN single point, with a search for lower electronic states, in the DFT code, 3 runs (96 to 97 atoms): 285 to 425 s each on 8 vCPUs (AMD EPYC).", "PBEsol stresses of the perfect crystal, for its lattice, in the DFT code (6 atoms): 76 s on 16 vCPUs (AMD EPYC).", "PBEsol single point, with a search for lower electronic states, in the DFT code, 2 runs (96 to 97 atoms): 188 to 196 s each on 8 vCPUs (AMD EPYC).", "RPBE stresses of the perfect crystal, for its lattice, in the DFT code (6 atoms): 59 s on 16 vCPUs (AMD EPYC).", "RPBE single point, with a search for lower electronic states, in the DFT code, 2 runs (96 to 97 atoms): 189 to 193 s each on 8 vCPUs (AMD EPYC).", "r²SCAN single point, with a search for lower electronic states, in the DFT code, 7 runs (168 to 169 atoms): 584 to 2,266 s each on 16 vCPUs (AMD EPYC, Intel Xeon).", "PBEsol single point, with a search for lower electronic states, in the DFT code, 3 runs (168 to 169 atoms): 205 to 727 s each on 16 vCPUs (AMD EPYC).", "RPBE single point, with a search for lower electronic states, in the DFT code, 3 runs (168 to 169 atoms): 595 to 1,167 s each on 16 vCPUs (Intel Xeon, Intel Xeon 6975P-C).", "r²SCAN single point, with a search for lower electronic states, in the DFT code, in which at least one calculation stopped for want of memory, 2 runs (168 to 169 atoms): 2,862 to 5,669 s each on 16 vCPUs (AMD EPYC, Intel Xeon Platinum 8488C).", "r²SCAN single point, with a search for lower electronic states, in the DFT code, 2 runs (168 to 169 atoms): 2,291 to 2,733 s each on 32 vCPUs (AMD EPYC, Intel Xeon).", "r²SCAN single point, with a search for lower electronic states, in the DFT code (169 atoms): 86 s on one H100.", "PBEsol single point, with a search for lower electronic states, in the DFT code (169 atoms): 660 s on 32 vCPUs (Intel Xeon).", "RPBE single point, with a search for lower electronic states, in the DFT code (169 atoms): 1,609 s on 32 vCPUs (AMD EPYC 9755).", "PBEsol single point, with a search for lower electronic states, in the DFT code (169 atoms): 39 s on one H100.", "RPBE single point, with a search for lower electronic states, in the DFT code (169 atoms): 38 s on one H100."]}